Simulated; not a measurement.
{"subject": "Diffusion of one Sb adatom on bare TiC(100)", "series": ["Adatoms on bare TiC(100), in which the adatom changes", "Sb adatoms on bare faces of compounds and semiconductors, in which the substrate changes"], "substrate": "The cell has Ti₃₆C₃₆ and one adatom, in 9.17 × 9.17 Å at 90°, and is 22.0 Å high. The slab was cut from the bulk crystal, with 4 atomic layers. The lowest 2 are held at the bulk's places. Its lattice constants are r²SCAN+rVV10's. The clean slab was relaxed in each semilocal method, also from one random shake, which found nothing lower by over 0.02 eV.", "method": {"r²SCAN+rVV10": "Plane-wave PAW in the DFT code, with a cutoff of 450 eV (the middle of a smooth one), 4 × 4 k-points shifted off Γ, Gaussian smearing of 0.15 eV extrapolated to zero, and a dipole correction. Sites and saddles were run without spin, unless a test of each found a lower magnetic state. Each site and saddle is converged to 0.03 eV/Å on DFT's own forces, and each saddle's DFT curvature along its path is negative or nearly zero, unless a doubt says otherwise. Forces had an SCF tolerance of 1e-6 eV an atom, which is looser than the default. Each energy had the default, and the program's search for lower electronic states.", "rev-vdW-DF2": "Converged in the same way in the same cell, with a cutoff of 420 eV. Its points began at r²SCAN+rVV10's, and it had no search of its own for other sites or paths.", "RPBE": "Converged in the same way in the same cell, with a cutoff of 420 eV. Its points began at r²SCAN+rVV10's, and it had no search of its own for other sites or paths.", "search": "The learned potential PET-MAD-S v1.6.0 and then PET-OMat-S v1.0.0, corrected to this case's 11 r²SCAN+rVV10 points, proposed the structures. From 6 unlike places it found 2 sites and traced 1 path between sites. Exchange with the surface's atoms isn't covered. Every energy here is DFT's, but which sites a saddle joins, and the stability of each point in other directions, rest on that corrected potential.", "left_out": "The energies have no zero-point or thermal part, and no spin–orbit coupling. The cell is neutral, and the surface has no defects but those named."}, "known_errors": ["Against 87 measured barriers on flat faces, mostly of metals, r²SCAN+rVV10's median error is 26% (0.08 eV), more often too high than too low, which misses our mark of 20%. Between cases that share an adatom or a substrate and differ by over 0.1 eV, it has the right order in 169 of 186 pairs, with a mean error of 47% of the mean difference. The measurements have errors too, and those of different laboratories sometimes differ severalfold. Only 9 of them aren't on metals (Ge(001), Si(001), TiO2(110), graphene), and there the median error is 31% (0.09 eV), or 26% in PBEsol.", "Against 26 measured adsorption energies of metal atoms, nearly all on metals, r²SCAN+rVV10's median error is 26% (0.53 eV; always guessing the measured median gives 15%), and it binds too strongly in 21. That misses our mark of 10%.", "A harder search from other starts, begun on another potential, was made for 19 random cases of this sort (4 slower ones, on the less symmetric faces above all, had not ended, and may do worse). It changed 1 of 18 barriers by over 0.03 eV (+0.12 eV), and 3 more had a value in only one of the searches. Rearranged structures are only met by chance, and it met one over 0.1 eV below the usual search's lowest in 4 of those cases. In one its lowest site was 0.1 eV (3%) lower.", "Thicker or wider slabs of this sort weren't tried with an adatom."], "meanings": "An adsorption energy is from the clean slab and the free atom, and is negative where the atom binds. A barrier for hopping is the highest saddle on the lowest route that was found from the adatom's lowest site to a copy of it, less that site's energy. A structure counts as rearranged, and not as a site, if an atom of the slab has left its place, or if the adatom lies over 2 Å below where it would touch the slab from above (by covalent radii).", "energies_eV": {"barrier for hopping, in the easiest direction": {"r²SCAN+rVV10": 0.221, "rev-vdW-DF2": 0.192, "RPBE": 0.225}, "adsorption energy": {"r²SCAN+rVV10": -2.711, "rev-vdW-DF2": -2.876, "RPBE": -2.069}}, "agreement_between_methods": ["The barrier for hopping spans 0.033 eV among these 3 methods, or 16% of their mean size.", "The adsorption energy spans 0.807 eV among these 3 methods, or 32% of their mean size.", "They agree on the sign of each energy that more than one of them gives."], "rates_per_second": {"about": "At 25, 100, 250 and 400 °C, for crossing one copy of that saddle from the site that its barrier counts from, by transition-state theory with no tunnelling or recrossing. Every method takes r²SCAN+rVV10's prefactors, which treat the adatom alone, on a held slab, as a quantum harmonic oscillator. The prefactors haven't been checked against measurements, and an error of 0.1 eV in a barrier changes a rate 49-fold at 25 °C and 5.6-fold at 400 °C.", "hopping, in the easiest direction": {"prefactor": "2.9e12, 2.9e12, 2.9e12, 2.9e12 (from vibrations of 2.2, 3.6 and 5.4 THz at the site, and 2.7 and 5.4 THz across the saddle)", "r²SCAN+rVV10": "5.4e8, 3.0e9, 2.2e10, 6.5e10", "rev-vdW-DF2": "1.7e9, 7.5e9, 4.1e10, 1.1e11", "RPBE": "4.6e8, 2.7e9, 2.0e10, 6.0e10", "fastest_over_slowest": "3.6, 2.8, 2.1, 1.8"}}, "routes_in_r²SCAN+rVV10": {"barrier for hopping, in the easiest direction": "Routes of this height span the whole plane. On the corrected potential one of them has 2 moves, of 1.5 and 1.5 Å, and advances by (0.0, 3.1) Å."}, "sites_and_saddles_in_r²SCAN+rVV10": {"lowest site": {"nearest_neighbours_A": "2 C at 2.34, 2 Ti at 2.66", "height_over_the_clean_slab's_outermost_atom_A": 1.96, "most_displaced_atom_of_the_slab": "C, by 0.16 Å", "adatom's_Bader_charge_e": 0.27, "adatom's_Hirshfeld_moment_muB": 0.0, "change_in_the_work_function_eV": -0.18, "atoms_around_the_adatom_A": "Sb 0.00 0.00 0.00; C -1.50 0.00 -1.80; C 1.50 0.00 -1.80; Ti 0.00 1.65 -2.09; Ti 0.00 -1.65 -2.09; C -1.53 3.08 -1.98; C 1.53 3.08 -1.98; C -1.53 -3.09 -1.98; C 1.53 -3.09 -1.98; Ti -3.06 1.54 -2.04; Ti -3.06 -1.55 -2.04; Ti 3.06 1.54 -2.04; Ti 3.06 -1.55 -2.04"}, "saddle of the hop": {"energy_over_the_lowest_site_eV": 0.221, "nearest_neighbours_A": "1 C at 2.16, 2 Ti at 2.76", "height_over_the_clean_slab's_outermost_atom_A": 2.02, "most_displaced_atom_of_the_slab": "Ti, by 0.08 Å", "adatom's_Bader_charge_e": 0.1, "adatom's_Hirshfeld_moment_muB": 0.0, "change_in_the_work_function_eV": -0.02, "adatom's_rough_share_of_the_motion_along_the_path": 0.84, "atoms_around_the_adatom_A": "Sb 0.00 0.00 0.00; C 0.82 0.00 -2.00; Ti -0.75 -1.61 -2.12; Ti -0.75 1.61 -2.12; C -2.28 0.00 -1.95; Ti 2.34 -1.55 -2.11; Ti 2.34 1.55 -2.11; C 0.80 -3.09 -2.05; C 0.80 3.09 -2.05"}, "other site 1": {"energy_over_the_lowest_site_eV": -0.002, "nearest_neighbours_A": "1 C at 2.11, 4 Ti at 3.03", "height_over_the_clean_slab's_outermost_atom_A": 2.03, "most_displaced_atom_of_the_slab": "C, by 0.09 Å", "adatom's_Bader_charge_e": -0.05, "adatom's_Hirshfeld_moment_muB": 0.0, "change_in_the_work_function_eV": 0.19, "atoms_around_the_adatom_A": "Sb 0.00 0.00 0.00; C 0.00 0.00 -2.11; Ti -1.55 1.55 -2.09; Ti -1.55 -1.55 -2.09; Ti 1.55 1.55 -2.09; Ti 1.55 -1.55 -2.09; C -3.08 0.00 -2.04; C 0.00 3.08 -2.04; C 0.00 -3.09 -2.04; C 3.09 0.00 -2.04; Ti 0.00 0.00 -4.20"}}, "clean_surface": {"work_function_eV": {"r²SCAN+rVV10": 4.51, "rev-vdW-DF2": 4.66, "RPBE": 4.27}, "top_layer's_d_band_centre_from_the_Fermi_level_eV": {"r²SCAN+rVV10": {"Ti": 1.91}}}, "free_atom": {"moment_muB": {"r²SCAN+rVV10": 3.0, "rev-vdW-DF2": 3.0, "RPBE": 3.0}}, "run_times": ["r²SCAN+rVV10 relaxation of a clean slab (72 atoms): 227 s on 16 vCPUs (AMD EPYC).", "search for sites and paths on the learned potential PET-MAD-S v1.6.0 (73 atoms): 87 s on 8 vCPUs (Intel Xeon).", "r²SCAN+rVV10 single points that steer the search in the DFT code (73 atoms): 17 s on one H100.", "search for sites and paths on the learned potential PET-OMat-S v1.0.0, corrected to the DFT points so far, 2 runs (73 atoms): 65 to 87 s each on 8 vCPUs (AMD EPYC, Intel Xeon).", "r²SCAN+rVV10 points that settle a minimum, and its search for lower states, in the DFT code, 2 runs (73 atoms): 32 to 40 s each on one H100.", "r²SCAN+rVV10 points that settle a saddle, and its search for lower states, in the DFT code (73 atoms): 37 s on one H100.", "r²SCAN+rVV10 single point of a clean slab, with the search for lower states, in the DFT code (72 atoms): 916 s on 16 vCPUs (Intel Xeon).", "r²SCAN+rVV10 states of a free atom in the DFT code (1 atoms): 40 s on 8 vCPUs (AMD EPYC).", "r²SCAN+rVV10 single points for the adatom's vibrations in the DFT code, 2 runs (73 atoms): 27 to 30 s each on one H100.", "rev-vdW-DF2 relaxation of a clean slab, 2 runs (72 atoms): 14 to 147 s each on 16 vCPUs (AMD EPYC).", "rev-vdW-DF2 single point of a clean slab, with the search for lower states, in the DFT code (72 atoms): 226 s on 16 vCPUs (Intel Xeon).", "rev-vdW-DF2 states of a free atom in the DFT code (1 atoms): 35 s on 8 vCPUs (Intel Xeon).", "rev-vdW-DF2 points that settle a minimum, and its search for lower states, in the DFT code, 2 runs (73 atoms): 25 to 32 s each on one H100.", "rev-vdW-DF2 points that settle a saddle, and its search for lower states, in the DFT code (73 atoms): 28 s on one H100.", "RPBE relaxation of a clean slab, 2 runs (72 atoms): 15 to 129 s each on 16 vCPUs (AMD EPYC).", "RPBE single point of a clean slab, with the search for lower states, in the DFT code (72 atoms): 181 s on 16 vCPUs (Intel Xeon).", "RPBE states of a free atom in the DFT code (1 atoms): 14 s on 8 vCPUs (AMD EPYC).", "RPBE points that settle a minimum, and its search for lower states, in the DFT code, 2 runs (73 atoms): 33 s each on one H100.", "RPBE points that settle a saddle, and its search for lower states, in the DFT code (73 atoms): 30 s on one H100."]}